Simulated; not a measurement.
{"formula": "ScZnInSn", "space_group": "Pmmm", "property": "Bader charges", "method": {"name": "r²SCAN, with Bader's analysis of the density", "program": "our DFT code", "known_error": "In our tests on over 100 crystals, our DFT code's and VASP's mean charges of an element differed by 0.01 e in the median, and by about 0.3 e at most, in perchlorates, where our DFT code's match a calculation with all the electrons."}, "notes": ["A Bader charge is not an oxidation state: in a salt it's usually smaller, and in an alloy it also counts how the atoms share the space.", "Our own script averages the atoms' charges, and gives any maximum of the density on a bond between two like atoms of a non-metal or metalloid to those atoms.", "Electrons between the atoms, as in an electride, count as an atom's unless the density has a maximum there.", "The values leave out spin–orbit coupling.", "The remaining notes are on the crystal's structure and ground state.", "r²SCAN puts grey tin, the reference for Sn, about 0.1 eV per atom too far below white tin, the metal (against the real difference in Mehl et al., arXiv:2010.07168). So a metal's formation energy can be about 0.1 eV too high for each Sn atom, as our fit to measured intermetallics also finds, with a wide scatter. That changes its energy above the hull only where elemental Sn is a competing phase."], "values": {"mean_charges_e": {"Sc": 1.4, "Zn": -0.29, "In": -0.36, "Sn": -0.75}, "mean_basin_volumes_Å3": {"Sc": 12.5, "Zn": 18.9, "In": 24.1, "Sn": 27.3}}, "structure": {"cell": {"a": 4.252, "b": 4.306, "c": 4.521}, "sites": [["Sc", "1a", 0, 0, 0], ["Zn", "1g", 0, 0.5, 0.5], ["In", "1d", 0.5, 0, 0.5], ["Sn", "1f", 0.5, 0.5, 0]], "relaxed_in": "r²SCAN", "starting_structure": "a calculated one from the Alexandria database"}, "ground_state": {"method": "r²SCAN", "program": "our DFT code", "energy_above_hull_meV_per_atom": 47, "magnetic_order": "none"}, "run_times": {"this_property": ["Our DFT code, r²SCAN single point with Bader charges (4 atoms, 2,420 k-points): 32 s on 4 vCPUs (AMD EPYC)."]}}